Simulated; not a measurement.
{"formula": "Rb", "space_group": "Im-3m", "property": "plasma frequency and Fermi velocity", "method": {"name": "r²SCAN", "program": "The DFT code and BoltzTraP2 26.3.1", "known_error": "In our tests on 28 metals, its plasma frequencies missed the measured ones by 13% in the median and were mostly too high, most of all in the magnets Fe and FeSn, at 1.7 and 2.6 times the measured."}, "notes": ["BoltzTraP2 interpolated the bands from 84 irreducible k-points. The sums over the Fermi surface are at 300 K, without spin–orbit coupling. The plasma frequency is Drude's, unscreened. All electrons are taken to have one mean free path λ, which isn't calculated. Correlations that make electrons heavier are left out."], "caution": "The crystal's structure or ground state is in some doubt; see the notes after the results.", "structure": {"cell": {"a": 5.744}, "sites": [["Rb", "2a", 0, 0, 0]], "relaxed_in": "r²SCAN", "starting_structure": "a measured one from the Crystallography Open Database"}, "values": {"plasma_frequency_eV": 3.82, "rms_fermi_velocity_1e5_m_per_s": 7.89, "resistivity_times_mean_free_path_1e-16_ohm_m2": 26.4}, "measured": ["Measured: plasma energy 3.65 eV (from optical plasma edge, core polarisation neglected)."], "ground_state": {"method": "r²SCAN", "program": "dft", "energy_above_hull_meV_per_atom": 0, "magnetic_order": "none"}, "notes_on_the_results": {"notes": ["On their own k-mesh, these sums have 0.85 states per eV and atom at the Fermi level.", "The remaining notes are on the crystal's structure and ground state.", "Its volume ends 7% larger than in the measured structure from which it began, which is beyond the usual error."]}, "run_times": {"this_property": ["r²SCAN single point with band energies, 3 runs (1 atom, 8×8×8 k-mesh): from 5 s (bands at 47 k-points) to 9 s (bands at 320 k-points) on 4 vCPUs (AMD EPYC), summing to 20 s.", "BoltzTraP2, band interpolation and Boltzmann transport, 2 runs (1 atom, 1 band): 6 s (47 irreducible k-points) and 7 s (84 irreducible k-points) on 4 vCPUs (AMD EPYC).", "Together these used 2.2 vCPU-minutes."]}}